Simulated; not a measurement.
{"formula": "MnC10O2N8H8", "space_group": "P-1", "property": "band gap and magnetic moments under pressure", "method": {"name": "r²SCAN+rVV10, from cells of slightly less and more volume with the shape and atoms relaxed, at 0 K", "program": "dft", "known_error": "In our tests of r²SCAN on nine mostly stiff crystals without moments, the gap's dE/d ln V was on average 1.0 eV from the measured one and its dE/dP 7 meV per GPa, though a soft crystal's error per GPa can be many times that, and those tests say nothing of a magnet's slopes."}, "notes": ["Its molecules, chains or layers are only weakly bound to one another, so the modulus, and any slope per GPa, is rough.", "The remaining notes are on the crystal's structure and ground state.", "Without a U, the gap in r²SCAN+rVV10 of a compound with moments on an open d shell can be several times too narrow.", "r²SCAN+rVV10 can choose the wrong magnetic order, or give one to a crystal that really has none."], "values": {"gap_slope_with_pressure_meV_per_GPa": -102, "gap_slope_with_log_volume_eV": 1.26, "least_direct_gap_slope_with_log_volume_eV": 1.24, "log_moment_slope_with_log_volume": 0.0, "hydrostatic_bulk_modulus_GPa": 12.4}, "structure": {"cell": {"a": 6.227, "b": 7.045, "c": 7.578, "alpha": 70.08, "beta": 81.09, "gamma": 89.63}, "sites": [["Mn", "1a", 0, 0, 0], ["C", "2i", 0.136, 0.488, 0.3414], ["C", "2i", 0.1798, 0.3936, 0.522], ["C", "2i", 0.2569, 0.8792, 0.6408], ["C", "2i", 0.2786, 0.4841, 0.1678], ["C", "2i", 0.289, 0.915, 0.3266], ["O", "2i", 0.0968, 0.3122, 0.846], ["N", "2i", 0.0483, 0.4049, 0.6781], ["N", "2i", 0.1979, 0.9095, 0.7824], ["N", "2i", 0.2563, 0.977, 0.1695], ["N", "2i", 0.3382, 0.8319, 0.4947], ["H", "2i", 0.1881, 0.4283, 0.0813], ["H", "2i", 0.4136, 0.3879, 0.2064], ["H", "2i", 0.3234, 0.3082, 0.5487], ["H", "2i", 0.342, 0.6373, 0.081]], "relaxed_in": "r²SCAN+rVV10", "starting_structure": "a measured one from the Crystallography Open Database"}, "ground_state": {"method": "r²SCAN+rVV10", "program": "dft", "energy_above_hull_meV_per_atom": 371, "band_gap_eV": 1.5, "magnetic_order": "antiferromagnetic"}, "notes_on_the_results": {"notes": ["With 2% less and more volume (steps of 0.02 in ln V), and the shape and atoms relaxed, in the same magnetic order, the pressure changes by +0.27 and −0.23 GPa, which is a bulk modulus of 12.4 GPa. Each 1% of volume changes a by 0.66%, b by 0.34% and c by 0.01%, and the angles too.", "The r²SCAN+rVV10 gap changes by −27 meV when squeezed and by +24 meV when stretched, so dE/d ln V is 1.26 eV and dE/dP is −101.7 meV per GPa.", "The least direct gap changes by −26 meV when squeezed and by +24 meV when stretched, so its dE/d ln V is 1.24 eV and its dE/dP is −99.8 meV per GPa.", "The integral of the spin density's size, which is 0.18 μB per atom, changes by 0.00% when squeezed and by −0.01% when stretched, so d ln m/d ln V is 0.00.", "The remaining notes are on the crystal's structure and ground state.", "Its volume ends 7% smaller than in the measured structure from which it began. The calculation leaves out thermal and zero-point expansion."]}, "run_times": {"this_property": ["r²SCAN+rVV10 relaxation in a fixed cell, 11 runs (58 atoms, 72 k-points, spin-polarised): from 31 s (1 step) to 2.7 min (10 steps) on 16 vCPUs (AMD EPYC), summing to 18 min.", "r²SCAN+rVV10 single point with band energies, 3 runs (58 atoms, 72 k-points, spin-polarised): from 45 s (bands at 37 k-points) to 64 s (bands at 43 k-points) on 16 vCPUs (AMD EPYC), summing to 2.7 min.", "Together these used 5.5 vCPU-hours."]}}